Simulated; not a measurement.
{"formula": "RhPtZnIn", "space_group": "Pmmm", "property": "electric field gradients and quadrupole couplings", "method": {"name": "r²SCAN", "program": "dft", "known_error": "These runs use's own PAW data, which differ from the ground state's."}, "notes": ["The gradients are for atoms at rest. Vzz is the tensor's principal value of largest size. A coupling is the size of eQVzz/h, for the isotope's tabulated quadrupole moment Q (Stone, IAEA, INDC(NDS)-0833, 2021).", "Spin–orbit coupling is left out, which can move the gradients at and beside Pt and In. In our tests it moved some heavy elements' by next to nothing, and Bi's in Bi₂Se₃ by over half.", "We haven't compared a gradient at Pt with measurement, so the known error doesn't cover it."], "caution": "Some of these results are doubtful; see the notes after them.", "structure": {"cell": {"a": 3.506, "b": 4.159, "c": 4.229}, "sites": [["Rh", "1a", 0, 0, 0], ["Pt", "1g", 0, 0.5, 0.5], ["Zn", "1d", 0.5, 0, 0.5], ["In", "1f", 0.5, 0.5, 0]], "relaxed_in": "r²SCAN", "starting_structure": "a calculated one from the Alexandria database"}, "values": {"sites": {"Rh": {"Vzz_1e21_V_per_m2": 3.61, "asymmetry": 0.6}, "Pt": {"Vzz_1e21_V_per_m2": 20.6, "asymmetry": 0.19, "Vzz_axis": "along a"}, "Zn": {"Vzz_1e21_V_per_m2": -2.13, "asymmetry": 0.33, "isotope": "67Zn", "quadrupole_coupling_size_MHz": 6.29, "highest_NQR_line_MHz": 1.85}, "In": {"Vzz_1e21_V_per_m2": 3.97, "asymmetry": 0.61, "isotope": "115In", "quadrupole_coupling_size_MHz": 74.0, "highest_NQR_line_MHz": 12.0}}}, "ground_state": {"method": "r²SCAN", "program": "dft", "energy_above_hull_meV_per_atom": 39, "magnetic_order": "none"}, "notes_on_the_results": {"notes": ["By Löwdin's projections in the DFT code, Pt's d orbitals hold 9.21 electrons, and dxy + dx²−y² − (dxz + dyz)/2 − dz² is −0.03, with z along the axis of Vzz. These counts move charge from anions to cations, so they compare only between sites with like neighbours, and to about 0.03 electron. A positive imbalance makes Vzz more positive, but uneven p orbitals, which aren't counted, often outweigh it.", "The gradient at Pt is what is left of large parts that cancel.", "At Rh, Zn and In, a coarser mesh of k-points may change the gradient by up to a quarter, or by 0.04 × 10²¹ V/m² where it is small."]}, "run_times": {"this_property": ["r²SCAN single point with electric field gradients (4 atoms, 15,884 k-points): 2.9 min on 4 vCPUs (Intel Xeon).", "r²SCAN single point with electric field gradients on a coarser k-mesh as a check (4 atoms, 6,188 k-points): 85 s on 4 vCPUs (Intel Xeon).", "r²SCAN single point (4 atoms, 3,388 k-points): 41 s on 4 vCPUs (AMD EPYC).", "Together these used 20 vCPU-minutes."]}}